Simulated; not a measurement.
{"formula": "LaYIn2", "space_group": "Pmmm", "property": "a calculation that gave no result", "of": {"calculation": "magnetocrystalline anisotropy", "settings": {"functional": "r2SCAN", "self-consistent": false}}, "method": {"name": "magnetocrystalline anisotropy, for the crystal as relaxed in r²SCAN", "program": "dft"}, "caution": "The crystal's structure or ground state is in some doubt; see the notes after the results.", "structure": {"cell": {"a": 3.542, "b": 4.417, "c": 7.306}, "sites": [["La", "1a", 0, 0, 0], ["Y", "1c", 0, 0, 0.5], ["In", "2t", 0.5, 0.5, 0.2766]], "relaxed_in": "r²SCAN", "starting_structure": "a calculated one from the Alexandria database"}, "ground_state": {"method": "r²SCAN", "program": "dft", "energy_above_hull_meV_per_atom": 11, "magnetic_order": "antiferromagnetic", "kind_of_order_is_decided_in_this_method": false}, "notes_on_the_results": {"notes": ["The anisotropy is not settled, since the spins' response to spin–orbit coupling could not be solved.", "The remaining notes are on the crystal's structure and ground state.", "The magnetic order is undecided, since the lowest states are too close to rank with confidence. DFT often gives a metal weak moments that the real one lacks, so this one's may not be real."]}, "run_times": {"this_calculation": ["r²SCAN single point with force-theorem magnetic anisotropy, stopped by an error (8 atoms, 275 k-points, spin-polarised): 54 s on 16 vCPUs (AMD EPYC)."]}}